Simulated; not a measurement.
{"property": "capture of carriers at a defect's level", "host": "wurtzite ZnO", "formula": "ZnO", "space_group": "P6_3mc", "defect": "Cu on a site of Zn next to N on a site of O", "symbol": "Cu_Zn–N_O", "level": "(0/-1)", "series": ["Capture at the levels of Cu_Zn–N_O in wurtzite ZnO", "Capture at the (0/-1) level of Cu_Zn in wurtzite ZnO, alone and with a neighbouring defect", "Capture at the (0/-1) level of N_O in wurtzite ZnO, alone and with a neighbouring defect"], "method": "Every value is calculated by DFT, and not measured, in our plane-wave PAW DFT code. Each is under its method's name: the screened hybrid HSE06; DD-r²SCAN, which is r²SCAN with a share of 1/ε∞ = 0.229 of unscreened exact exchange; the middle-range hybrid HISS; or plain r²SCAN, whose gap is too narrow. The cell has 140 sites, on r²SCAN's lattice, with one mean-value k-point and smooth cutoffs centred on 510 eV (HSE06 and HISS) and 540 eV (DD-r²SCAN and r²SCAN). Each charge's start came from a search of many sites, shapes and spins in r²SCAN and HSE06, on an earlier build. HSE06 relaxed those starts. To find two states that a downhill path joins, one charge's structure is then given the other charge and relaxed. Each method relaxed both states at those spins, and followed each along the line through the minima, with closed shells kept unpolarised. Lower electronic states were searched for at both minima's structures, and not at the other points. The points take a looser SCF tolerance than the default, which moved a test's energy by under 0.2 meV. Where the carrier leaves its orbital on the defect, the difference of the two curves is extended as a straight line. Levels have Kumagai and Oba's correction (Phys. Rev. B 89, 195205), and count from that method's own band edges. The ions beyond the cell are added, as a second vibration that a point charge displaces, to the relaxation energies, Huang–Rhys factors, light, barriers and cross-sections. Cross-sections follow Alkauskas, Yan and Van de Walle (Phys. Rev. B 90, 075202), on each method's anharmonic curves. All take HSE06's electron–phonon coupling with the bands within 26 meV of the edge, uncorrected for the cell's charge, and a point charge's Sommerfeld factor at HSE06's harmonic mean mass. That analysis is by our own code. There is no spin–orbit coupling, dispersion term, vibrational entropy or narrowing of the gap by vibrations.", "lab_check": {"result": "This kind missed most of the marks that were set before it was compared with measurements. Only its levels passed. The figures are HSE06's, mostly for Si, Ge and GaN, and no gate oxide or silicon nitride was checked.", "levels": "Passed in HSE06 and DD-r²SCAN, and missed in the other two. 55 of 57 were found, and missed by 0.13 eV on average (10% of the gap), and by up to 0.67. DD-r²SCAN's missed by 0.13, HISS's by 0.18 and r²SCAN's by 0.28. Differences within a host missed by 0.14 eV, which is 90% of their mean size, though those over 0.2 eV had the right sign in 93% of pairs. The only three in oxides (Ga₂O₃ and ZnO) were all about 0.4 eV too shallow (34 to 71% of their depth). HSE06's gaps of GaN and AlN are 8% too narrow, and the other hybrids' 5 to 16% too wide. Oxides' gaps may be further off.", "relaxation_energies": "Missed. 20 were too large by 0.17 eV on average (53% of the measured mean), as an offset and not a factor, and the other hybrids' were larger still. In GaN about 0.07 eV of that comes from how the measured ones are defined. Changes within a host were good to 28%, and those over 0.1 eV had the right sign in 96% of pairs. Ten phonon energies were 37% too low, largely as they leave out the ions beyond the cell.", "light": "Missed. All 16 energies were too low, by 0.45 eV on average (17%; DD-r²SCAN's missed by 12% and HISS's by 11%) and by up to 1.3 in ZnO, though changes over 0.2 eV within a host all had the right sign. Ten widths in GaN were within 11% on average, but their order was unreliable.", "cross_sections": "Missed badly. 30 of 44 got a value. The 16 that release under three times their relaxation energy were off by a median factor of 10, and by up to 10⁵. The other 14 were off by a median factor of about 6,000, and by up to 10¹⁰ or more, nearly all too low, as were all 7 at attractive centres.", "barriers": "Missed. The cross-sections' own had a value for only 11, which missed by 0.02 eV on average, or as much as their size. Of the 16 classical barriers on the curves, 8 were under 0.1 eV, and the rest were 0.12 to 2.3 eV. So a high barrier or a small cross-section here doesn't show that the real capture is slow."}, "known_error": "A random sample, of 69 levels of 25 defects, was repeated in HSE06 in a cell about twice as large, at one k-point. In gaps over 2 eV the levels moved by 0.3% of the gap on average, the relaxation energies by 1.5% of their mean and the barriers by 5% of theirs. In narrower gaps those were 1.3%, 7% and 27%, the last mostly in a few cases. Cross-sections typically moved under twofold, but at worst by over 10⁵ (in Ge). By the later, fuller set of those repeats, about one in nine distances between the minima, and one in seven Huang–Rhys factors, moved by 10% or more. Searching 26 crossings in all coordinates changed their barriers by about 20% of their mean, and lowered 5 by over 0.1 eV. In a small cell, VASP's HSE06 repeated 172 sums of the two relaxation energies to 0.3% of their mean in the wider gaps, and to 0.5% in the narrower. In one more it ended in another electronic state, and was 55% higher. A barrier that rests on an extended curve is rough. Searching 61 defects again, with three times the random moves, found a lower state at 7 of their 183 stable charges (4%).", "definitions": "Q is the mass-weighted distance along the straight line from the higher charge's minimum (x = 0) to the lower's (x = 1). A charge's relaxation energy is its energy at the other's structure above its own minimum. Its phonon energy is from the cell's curvature along Q about that minimum, and its Huang–Rhys factor counts the phonons in its relaxation. A barrier on the curves is the least classical energy at which the two states meet, with the carrier at its band's edge. Tunnelling or a crossing off the line can make a real activation energy far lower, and a repulsive centre's field adds to it. Marcus's is (released − λ)²/4λ, for the mean relaxation energy λ, where the two are within twofold. A capture is inverted if it releases more than the final charge's relaxation energy. Light's energies are vertical ones, between the level and that band's edge. They're given where they lie in the gap and both charges keep the carrier on the defect, and don't show that it glows. A width is at half height, for a Gaussian. It takes one vibration along the line for all those in the cell, and so is narrower than they would give wherever soft and stiff ones both take part. A cross-section is for direct capture by many phonons alone, into one final structure, and is the coefficient over √(3kT/m), with the density-of-states mass. It leaves out capture through excited or hydrogen-like states, other vibrations, Auger capture and light, so a real one can be far larger. The carrier is taken to be in its band, though many oxides trap holes by themselves. A host's atom between the sites, with an empty site beside it, has sometimes just swung aside by about 1 Å, with its bonds whole. A small v is a vacancy.", "band_gap_eV": {"HSE06": 2.54, "DD-r²SCAN": 3.35, "HISS": 3.46, "r²SCAN": 1.26}, "level_above_valence_band_eV": {"HSE06": 1.52, "DD-r²SCAN": 2.0, "HISS": 2.01, "r²SCAN": 1.02}, "distance_between_the_minima_u½Å": {"HSE06": 1.84, "DD-r²SCAN": 1.97, "HISS": 2.07, "r²SCAN": 1.51}, "longest_move_of_an_atom_Å": {"HSE06": 0.09, "DD-r²SCAN": 0.11, "HISS": 0.14, "r²SCAN": 0.08}, "part_of_each_relaxation_energy_from_ions_beyond_the_cell_eV": 0.21, "states": [{"charge": 0, "net_spin_μB": 2, "structure_in_HSE06": "One Cu lies on a 4-fold site of Zn, with 1 N at 1.82 Å and 3 O at 1.98 to 2.01 Å. One N lies on a 4-fold site of O, with 1 Cu at 1.82 Å and 3 Zn at 1.96 to 2.07 Å. Those two atoms are 1.82 Å apart.", "relaxation_energy_eV": {"HSE06": 0.62, "DD-r²SCAN": 0.7, "HISS": 0.79, "r²SCAN": 0.45}, "phonon_energy_meV": {"HSE06": 32, "DD-r²SCAN": 32, "HISS": 32, "r²SCAN": 31}, "Huang_Rhys_factor": {"HSE06": 16.0, "DD-r²SCAN": 18.0, "HISS": 21.0, "r²SCAN": 11.0}}, {"charge": -1, "net_spin_μB": 1, "structure_in_HSE06": "One Cu lies on a 4-fold site of Zn, with 1 N at 1.87 Å and 3 O at 2.04 Å. One N lies on a 4-fold site of O, with 1 Cu at 1.87 Å and 3 Zn at 1.92 Å. Those two atoms are 1.87 Å apart.", "relaxation_energy_eV": {"HSE06": 0.69, "DD-r²SCAN": 0.8, "HISS": 0.93, "r²SCAN": 0.47}, "phonon_energy_meV": {"HSE06": 36, "DD-r²SCAN": 38, "HISS": 41, "r²SCAN": 31}, "Huang_Rhys_factor": {"HSE06": 17.0, "DD-r²SCAN": 19.0, "HISS": 21.0, "r²SCAN": 11.0}}], "electron_capture": {"reaction": "Cu_Zn–N_O(0) + e⁻ → Cu_Zn–N_O(-1)", "centre": "neutral", "energy_released_eV": {"HSE06": 1.02, "DD-r²SCAN": 1.35, "HISS": 1.45, "r²SCAN": 0.24}, "barrier_on_the_curves_eV": {"HSE06": 0.04, "DD-r²SCAN": 0.09, "HISS": 0.06, "r²SCAN": 0.03}, "Marcus's_barrier_eV": {"HSE06": 0.05, "DD-r²SCAN": 0.12, "HISS": 0.1, "r²SCAN": 0.03}, "emitted_light_eV": {"HSE06": 0.33, "DD-r²SCAN": 0.55, "HISS": 0.52}, "absorbed_light_that_frees_the_carrier_eV": {"HSE06": 1.65, "DD-r²SCAN": 2.05, "HISS": 2.24, "r²SCAN": 0.69}, "direct_multiphonon_cross_section_at_300_K_cm²": {"HSE06": 2.1e-17, "DD-r²SCAN": 6.3e-18, "HISS": 1e-17, "r²SCAN": 1.1e-17}, "its_range_among_the_hybrids_in_decades": 0.5, "in_HSE06": {"coupling_eV_per_u½Å": 0.0033, "coupling_taken_at": "Cu_Zn–N_O(-1)", "Sommerfeld_factor_at_300_K": 1.0, "coefficient_at_300_K_cm³_per_s": 4.9e-10, "cross_section_cm²": {"150 K": 2.3e-17, "450 K": 2e-17}, "its_activation_energy_near_300_K_eV": 0.0}}, "hole_capture": {"reaction": "Cu_Zn–N_O(-1) + h⁺ → Cu_Zn–N_O(0)", "centre": "attractive", "energy_released_eV": {"HSE06": 1.52, "DD-r²SCAN": 2.0, "HISS": 2.01, "r²SCAN": 1.02}, "barrier_rests_on_an_extended_curve_in": "HSE06, DD-r²SCAN, HISS and r²SCAN", "Marcus's_barrier_eV": {"HSE06": 0.28, "DD-r²SCAN": 0.52, "HISS": 0.39, "r²SCAN": 0.17}, "emitted_light_eV": {"HSE06": 0.9, "DD-r²SCAN": 1.3, "HISS": 1.22, "r²SCAN": 0.57}, "its_width_at_0_K_eV": {"HSE06": 0.38, "DD-r²SCAN": 0.4, "HISS": 0.41, "r²SCAN": 0.34}, "absorbed_light_that_frees_the_carrier_eV": {"HSE06": 2.21, "DD-r²SCAN": 2.8, "HISS": 2.94}, "doubts_on_the_cross_section": "An attractive centre often captures much faster through its hydrogen-like states.", "direct_multiphonon_cross_section_at_300_K_cm²": {"HSE06": 1.9e-16, "DD-r²SCAN": 1.8e-19, "HISS": 1.6e-18, "r²SCAN": 6.8e-15}, "its_range_among_the_hybrids_in_decades": 3.0, "in_HSE06": {"coupling_eV_per_u½Å": 0.052, "coupling_taken_at": "Cu_Zn–N_O(0)", "Sommerfeld_factor_at_300_K": 15.0, "coefficient_at_300_K_cm³_per_s": 1.7e-09, "cross_section_cm²": {"150 K": 9.4e-17, "450 K": 5.1e-16}, "its_activation_energy_near_300_K_eV": 0.05}}, "agreement_between_methods": {"the_level_lies": {"in the gap's upper half": "HSE06, DD-r²SCAN, HISS and r²SCAN"}, "the_lower_barrier_on_the_curves_is": {"the electron's": "HSE06, DD-r²SCAN, HISS and r²SCAN"}, "the_electron's_capture_is": {"inverted": "HSE06, DD-r²SCAN and HISS", "not inverted": "r²SCAN"}, "the_hole's_capture_is": {"inverted": "HSE06, DD-r²SCAN, HISS and r²SCAN"}, "range_of_λ_among_the_hybrids_as_percent_of_its_mean": 26}, "atoms_in_HSE06": {"orbital_that_takes_the_carrier": "By Löwdin's projections at x = 0.5 and one k-point, which can make like atoms differ, it has 49% on N1 (mostly p), 15% on Cu1 (mostly d) and 6% on Zn3 (mostly s), and 2% on the half of the atoms that is furthest from the defect.", "bonds_and_near_distances_that_change_most_Å_from_0_to_-1": ["Zn3–N1 2.069 → 1.918", "Zn2–N1 1.998 → 1.918", "Zn3–O5 1.959 → 2.029", "O1–Cu1 1.979 → 2.041", "Zn3–O4 1.955 → 2.013", "Zn2–O6 1.961 → 2.013"], "columns": "atom | place at x = 0, in Å from the defect's middle | move to x = 1, in Å | moments at x = 0 and 1, in μB | Bader charges likewise", "nearest_atoms": ["Cu1 | -0.02 0.04 -0.91 | 0.01 -0.02 0.00 | 0.80 0.70 | 1.16 1.08", "N1 | 0.02 -0.04 0.91 | -0.03 0.06 0.05 | 0.69 0.15 | -1.18 -1.46", "Zn1 | 1.64 -0.89 1.62 | -0.09 0.01 -0.01 | 0.04 0.01 | 1.27 1.23", "O1 | -0.02 1.89 -1.60 | 0.01 0.05 -0.01 | 0.07 0.03 | -1.28 -1.30", "Zn2 | -1.65 -0.86 1.63 | 0.08 -0.02 -0.03 | 0.06 0.01 | 1.27 1.23", "O2 | -1.66 -0.90 -1.59 | -0.02 -0.04 -0.02 | 0.05 0.02 | -1.29 -1.30", "O3 | 1.63 -0.91 -1.58 | 0.02 -0.03 -0.03 | 0.05 0.03 | -1.29 -1.30", "Zn3 | -0.04 1.89 1.65 | 0.03 -0.06 -0.05 | 0.08 0.01 | 1.29 1.23", "O4 | -1.64 2.82 1.01 | -0.01 0.05 0.02 | 0.01 0.00 | -1.30 -1.31", "O5 | -0.01 1.87 3.61 | 0.00 0.03 0.01 | 0.01 0.01 | -1.30 -1.31", "O6 | -3.29 0.03 1.01 | 0.01 -0.01 0.01 | 0.00 0.00 | -1.31 -1.31"]}, "curves_in_HSE06": {"columns": "x | Q in u½Å | the cell's energy in eV above its own minimum, of Cu_Zn–N_O(0) | of Cu_Zn–N_O(-1). Brackets mark a point that the curve leaves out, as one charge's electrons are changing their state there or before it, and a dash one that wasn't obtained.", "points": ["-2.56 | -4.70 | 2.592 | –", "-1.86 | -3.42 | 1.395 | (3.200)", "-1.21 | -2.23 | 0.597 | 2.215", "-0.58 | -1.07 | 0.138 | 1.175", "0.00 | 0.00 | 0.000 | 0.485", "0.25 | 0.46 | 0.026 | 0.277", "0.50 | 0.92 | 0.103 | 0.125", "0.75 | 1.38 | 0.233 | 0.032", "1.00 | 1.84 | 0.415 | 0.000", "1.53 | 2.80 | (0.894) | 0.148", "2.06 | 3.78 | – | 0.613", "2.58 | 4.73 | – | 1.416", "3.11 | 5.70 | – | 2.620"]}, "host_crystal": {"primitive_cell_Å": ["3.2354 0.0000 0.0000", "-1.6177 2.8020 0.0000", "0.0000 0.0000 5.2115"], "supercell_matrix": [[2, 4, -1], [1, -3, -1], [-4, -3, -1]], "nearest_image_Å": 12.4, "means_over_directions_in_r²SCAN": {"optical_permittivity": 4.36, "static_permittivity": 9.08, "mean_longitudinal_optical_phonon_meV": 70}, "masses_of_one_band_and_valley_in_HSE06": {"electron": {"density_of_states": 0.25, "harmonic_mean": 0.25}, "hole": {"density_of_states": 1.7, "harmonic_mean": 0.7}}}, "run_times": ["HSE06 relaxation and search for lower electronic states in our DFT code, 3 runs (140 atoms): 30 to 72 s each on one H100.", "HSE06 in our DFT code: both charges' relaxations, the points of both curves, and the searches for lower electronic states (140 atoms): 309 s on one H100.", "HSE06 relaxation of the perfect supercell, and band edges in the primitive cell, in our DFT code (140 atoms): 13 s on one H200.", "HSE06 electron–phonon couplings with the band edges in our DFT code (140 atoms): 155 s on one H100.", "DD-r²SCAN in our DFT code: both charges' relaxations, the points of both curves, and the searches for lower electronic states (140 atoms): 451 s on one H100.", "DD-r²SCAN relaxation of the perfect supercell, and band edges in the primitive cell, in our DFT code (140 atoms): 17 s on one H200.", "HISS in our DFT code: both charges' relaxations, the points of both curves, and the searches for lower electronic states (140 atoms): 391 s on one H100.", "HISS relaxation of the perfect supercell, and band edges in the primitive cell, in our DFT code (140 atoms): 26 s on one H200.", "r²SCAN in our DFT code: both charges' relaxations, the points of both curves, and the searches for lower electronic states (140 atoms): 1,575 s on 32 vCPUs (AMD EPYC 9755).", "r²SCAN relaxation of the perfect supercell, and band edges in the primitive cell, in our DFT code (140 atoms): 12 s on 32 vCPUs (AMD EPYC)."]}